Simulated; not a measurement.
{"formula": "Y3CoSi3", "space_group": "C2/m", "property": "surface energy and work function", "of": {"face": "(0 0 1)", "terminations": ["Y, with Co at 0.40 Å beneath it as cut", "Si, with Y at 0.18 Å beneath it as cut"]}, "method": {"name": "r²SCAN on a slab", "program": "dft", "known_error": "In our r²SCAN tests on four faces of Fe and Ni, work functions were 0.25 to 1.0 eV too low, and Fe's mean surface energy matched measurement; other magnets' are untested."}, "notes": ["The slab was started in the crystal's magnetic order, and no other was tried at the face.", "The surface stress is rough: in our test on one face of a metal, it went from 0.8 to 1.9 N/m with the mesh and the thickness.", "The moments are sizes, for each element's outermost atoms, however deep those lie. Each is within a sphere whose radius is about 0.4 of its atom's shortest bond, so a change in that bond at the face changes the value by that alone.", "The cut breaks 13.7 Y–Si (2.88 to 2.90 Å), 13.7 Y–Y (3.60 to 3.61 Å), 9.1 Y–Co (3.27 Å) and 4.6 Co–Si (2.47 Å) bonds per nm², for the two new faces together.", "The slab's two sides differ, so its energy and stress are their means, and any pair of numbers is in the order of the terminations.", "The slab is bare and stoichiometric. A learned potential (PET-OMat) chose its cut and starting positions, from which r²SCAN relaxed it, with its middle held. A reconstruction may have been missed, and no other thickness was tried.", "The remaining notes are on the crystal's structure and ground state.", "r²SCAN puts the magnetic metals Cr, Fe and Co too low in energy beside many of their compounds, so one that has been made can seem unstable, most of all where that element is among its competing phases.", "r²SCAN can give a metal moments that are too large, or that the real one lacks, and can choose the wrong order."], "structure": {"cell": {"a": 10.465, "b": 4.187, "c": 13.505, "beta": 110.97}, "sites": [["Y", "4i", 0.028, 0, 0.3814], ["Y", "4i", 0.1023, 0, 0.9206], ["Y", "4i", 0.2478, 0, 0.2273], ["Co", "4i", 0.2526, 0, 0.5872], ["Si", "4i", 0.3558, 0, 0.4556], ["Si", "4i", 0.3893, 0, 0.9235], ["Si", "4i", 0.4448, 0, 0.7587]], "relaxed_in": "r²SCAN", "starting_structure": "a calculated one from the Open Quantum Materials Database", "slab": {"atoms": 28, "thickness_A": 12.6, "surface_cell": {"a": 4.19, "b": 10.47, "gamma": 90.0}}}, "values": {"mean_surface_energy_J_per_m2": 1.28, "work_function_eV": [2.77, 3.03], "mean_tensile_surface_stress_averaged_over_directions_N_per_m": 2.0, "outer_atoms_move_out_from_slab_middle_A": [{"Y": -0.05}, {"Si": -0.1}], "moment_within_spheres_of_topmost_atoms_μB": [{"Co": 0.34}, {"Co": 0.85}], "their_moment_within_spheres_in_the_crystal_μB": [{"Co": 1.09}, {"Co": 1.09}]}, "ground_state": {"method": "r²SCAN", "program": "dft", "energy_above_hull_meV_per_atom": 11, "magnetic_order": "antiferromagnetic"}, "notes_on_the_results": {"notes": ["Another cut of this face gives 1.25 J/m², as the mean of its two sides."]}, "run_times": {"this_property": ["The learned potential PET-OMat, first guess at the structure, which DFT may not use (28 atoms): 11 s on 4 vCPUs (AMD EPYC).", "The learned potential PET-OMat, screening and relaxations of candidate slabs, 4 runs: from 36 s (at most 96 atoms, 1 face) to 3.7 min (at most 96 atoms, 13 faces) on 16 vCPUs, summing to 6.8 min.", "r²SCAN relaxation in a fixed cell, 5 runs (spin-polarised, cell with vacuum, 6 steps): from 2.2 min (28 atoms, 36 k-points) to 15 min (84 atoms, 12 k-points) on 16 vCPUs, summing to 27 min.", "r²SCAN single point, 7 runs (spin-polarised): from 2.2 min (28 atoms, 78 k-points, cell with vacuum) to 29 min (84 atoms, 24 k-points, cell with vacuum) on 16 vCPUs (Intel Xeon), summing to 55 min.", "Together these used 24 vCPU-hours.", "These runs were for 4 cuts of its faces together."]}}